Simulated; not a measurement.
{"formula": "Y4In2CN", "space_group": "P-3m1", "property": "plasma frequency and Fermi velocity", "method": {"name": "r²SCAN", "program": "The DFT code and BoltzTraP2 26.3.1", "known_error": "In our tests on 28 metals, its plasma frequencies missed the measured ones by 13% in the median and were mostly too high, most of all in the magnets Fe and FeSn, at 1.7 and 2.6 times the measured."}, "notes": ["BoltzTraP2 interpolated the bands from 338 irreducible k-points. The sums over the Fermi surface are at 300 K, without spin–orbit coupling. The plasma frequency is Drude's, unscreened. All electrons are taken to have one mean free path λ, which isn't calculated. Correlations that make electrons heavier are left out."], "structure": {"cell": {"a": 3.577, "c": 15.949}, "sites": [["Y", "2d", "1/3", "2/3", 0.0851], ["Y", "2d", "1/3", "2/3", 0.4165], ["In", "2d", "1/3", "2/3", 0.7465], ["C", "1a", 0, 0, 0], ["N", "1b", 0, 0, 0.5]], "relaxed_in": "r²SCAN", "starting_structure": "a calculated one from the Open Quantum Materials Database"}, "values": {"plasma_frequency_eV": 3.67, "rms_fermi_velocity_1e5_m_per_s": 5.18, "resistivity_times_mean_free_path_1e-16_ohm_m2": 21.4, "lowest_plasma_frequency_eV": 0.66, "highest_plasma_frequency_eV": 4.47, "resistivity_times_mean_free_path_along_best_axis_1e-16_ohm_m2": 14.5, "resistivity_times_mean_free_path_along_worst_axis_1e-16_ohm_m2": 484}, "ground_state": {"method": "r²SCAN", "program": "dft", "energy_above_hull_meV_per_atom": 109, "magnetic_order": "none"}, "notes_on_the_results": {"notes": ["The plasma frequency is 4.47 eV in the ab plane and 0.66 along c, with a root mean square of 3.67. On their own k-mesh, these sums have 0.42 states per eV and atom at the Fermi level.", "The resistivity times λ is 14.5 × 10⁻¹⁶ Ω m² in the ab plane and 484 along c, with a harmonic mean of 21.4."]}, "run_times": {"this_property": ["r²SCAN single point with band energies (8 atoms, 288 k-points, bands at 48 k-points): 16 s on 4 vCPUs (Intel Xeon).", "r²SCAN single point with band energies, 4 runs (8 atoms, 288 k-points): from 8 s (bands at 165 k-points) to 13 s (bands at 320 k-points) on 16 vCPUs, summing to 41 s.", "BoltzTraP2, band interpolation and Boltzmann transport, 3 runs (8 atoms, 5 bands): from 5 s (48 irreducible k-points) to 7 s (338 irreducible k-points) on 4 vCPUs (AMD EPYC), summing to 17 s.", "Together these used 13 vCPU-minutes."]}}